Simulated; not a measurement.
{"formula": "MnRhPtGa", "space_group": "Pmmm", "property": "orbital make-up of the electronic states", "method": {"name": "r²SCAN, with Löwdin's projections of the states", "program": "our DFT code", "known_error": "In our tests on 61 crystals, our DFT code and VASP agreed within 0.05 eV on a centre and 1 point on a share nine times in ten, but another choice of orbitals often changes a share by 10 to 60% of itself, and typically moves a centre by 0.1 eV, or by 0.3 for an early metal's d and 0.7 for a metal's p."}, "notes": ["Our DFT code projects the states on free atoms' orbitals, made orthogonal by Löwdin's method, and our own script averages over energy, so counts and shares are approximate.", "A shell's centre is the mean energy of the middle 80% of its filled states, over all its element's atoms, and its marks are the means around their 10% and 90% points. Its count includes its share of the bonds, so a formally empty shell has one too.", "Energies are from the Fermi level, and states are counted down to −12 eV, or −17 for Ga 4s and Ga 4p. A shell may have gaps between its marks, so its centre is a mean and needn't be a level. Weight in a distant band can pull a mark far out, and the centre too.", "Densities of states are of both spins, and are converged to about 5%, except beside narrow peaks and in dips. Those at the Fermi level are averaged over about 0.1 eV, so beside a steep edge they take in its tail.", "The rest of the states lies in shells that aren't named, such as most elements' outer s, or in no orbital, as between the atoms. Most metals' empty p shells aren't projected on, so their neighbours' counts and shares take in part of that weight.", "These states are calculated without spin–orbit coupling, which would split Pt 5d.", "The remaining notes are on the crystal's structure and ground state.", "r²SCAN can give a metal moments that are too large, or that the real one lacks, and can choose the wrong order."], "values": {"filled_shells": {"Mn 3d": {"electrons_per_atom": 5.5, "centre_eV": -2.87, "lower_mark_eV": -5.1, "upper_mark_eV": -1.0}, "Rh 4d": {"electrons_per_atom": 8.5, "centre_eV": -2.58, "lower_mark_eV": -5.0, "upper_mark_eV": -0.9}, "Pt 5d": {"electrons_per_atom": 9.0, "centre_eV": -3.8, "lower_mark_eV": -5.6, "upper_mark_eV": -1.6}, "Ga 4s": {"electrons_per_atom": 1.2, "centre_eV": -7.55, "lower_mark_eV": -9.5, "upper_mark_eV": -2.2}, "Ga 4p": {"electrons_per_atom": 2.3, "centre_eV": -4.29, "lower_mark_eV": -7.1, "upper_mark_eV": -1.2}}, "states_at_the_fermi_level_per_eV_per_atom": 0.28, "mean_states_per_eV_per_atom_in_ranges_from_the_fermi_level": {"−1.5 to 0 eV": 0.72, "−0.3 to 0 eV": 0.27, "0 to 0.3 eV": 0.27, "0 to 1.5 eV": 0.39}, "shares_at_the_fermi_level_percent": {"Rh 4d": 35, "Pt 5d": 14, "Mn 3d": 14, "Ga 4p": 14, "Ga 4s": 6, "the rest": 17}, "states_at_the_fermi_level_per_eV_per_atom_of_its_element": {"Mn 3d": 0.16, "Rh 4d": 0.4, "Pt 5d": 0.16, "Ga 4s": 0.071, "Ga 4p": 0.15}}, "structure": {"cell": {"a": 3.409, "b": 4.052, "c": 4.125}, "sites": [["Mn", "1a", 0, 0, 0], ["Rh", "1d", 0.5, 0, 0.5], ["Pt", "1f", 0.5, 0.5, 0], ["Ga", "1g", 0, 0.5, 0.5]], "relaxed_in": "r²SCAN", "starting_structure": "a calculated one from the Alexandria database"}, "ground_state": {"method": "r²SCAN", "program": "our DFT code", "energy_above_hull_meV_per_atom": 59, "magnetic_order": "antiferromagnetic"}, "notes_on_the_results": {"notes": ["Within 1.5 eV of the Fermi level the density of states, per eV and atom and averaged over about 0.1 eV, is highest (1.16) at the lower end of that range. Within 1.5 eV of the Fermi level it is lowest (0.25) at +0.40 eV."]}, "run_times": {"this_property": ["Our DFT code, r²SCAN single point with density of states (8 atoms, 360 k-points, 2,736-point k-mesh for the density of states, spin-polarised): 66 s on 16 vCPUs (Intel Xeon)."]}}